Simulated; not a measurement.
{"formula": "Y6UO12", "space_group": "R-3", "property": "Seebeck coefficient against doping and temperature", "of": {"carriers": "holes"}, "method": {"name": "Boltzmann equation at a constant relaxation time, on r²SCAN's bands with spin–orbit coupling", "program": "The DFT code and BoltzTraP2 26.3.1", "known_error": "In our only tests with gaps over 1 eV in r²SCAN, on three oxides and TiCoSb, whose gaps reach 2.2 eV, it fell short of all 14 measured coefficients, typically by a third."}, "notes": ["BoltzTraP2 interpolated the bands from 49 k-points that symmetry leaves distinct, and misses further points near the edges by about 2 meV.", "Each mass is that of one parabolic band with as many holes and the same conductivity or Seebeck coefficient.", "The values without an axis are for grains of all orientations side by side.", "While one sign of carrier conducts, the coefficient depends on how the relaxation time changes with energy, and not on its length. The second set of values has scattering in proportion to the density of states, which in doped crystals missed measurements by more, nearly always falling short, and sometimes had the wrong sign.", "Doping only moves the Fermi level in the static crystal's bands, which is crude at 10²¹ per cm³. Phonon drag and polarons are left out, and whether the crystal can be so doped or so heated isn't calculated.", "The remaining notes are on the crystal's structure and ground state.", "Where empty 5f levels set the gap, that in r²SCAN can be far narrower than a hybrid functional's, and we haven't tested it against measurement.", "With spin–orbit coupling a gap in r²SCAN is usually too narrow, so it needn't be nearer the real one than the gap without."], "caution": "Some of these results are doubtful; see the notes after them.", "values": {"net_doping_per_cm3": [1e+18, 1e+19, 1e+20, 1e+21], "seebeck_coefficient_microvolt_per_K": {"300 K": [764, 566, 368, 175], "600 K": [818, 620, 421, 223], "900 K": [851, 653, 454, 256]}, "seebeck_coefficient_with_scattering_by_density_of_states_microvolt_per_K": {"300 K": [674, 476, 284, 128], "600 K": [786, 588, 391, 201], "900 K": [838, 639, 441, 247]}, "seebeck_coefficient_by_axis_microvolt_per_K": {"a": {"300 K": [780, 582, 384, 188], "600 K": [833, 634, 436, 237], "900 K": [866, 667, 469, 271]}, "c": {"300 K": [746, 548, 351, 158], "600 K": [797, 599, 400, 200], "900 K": [826, 627, 429, 229]}}, "conductivity_over_relaxation_time_1e18_per_ohm_m_s": {"300 K": [0.0047, 0.047, 0.46, 4.2], "600 K": [0.0031, 0.031, 0.31, 2.9], "900 K": [0.0024, 0.024, 0.24, 2.3]}, "conductivity_over_relaxation_time_by_axis_1e18_per_ohm_m_s": {"a": {"300 K": [0.0037, 0.037, 0.37, 3.5], "600 K": [0.0028, 0.028, 0.28, 2.7], "900 K": [0.0023, 0.023, 0.23, 2.2]}, "c": {"300 K": [0.0066, 0.066, 0.65, 5.6], "600 K": [0.0038, 0.038, 0.38, 3.5], "900 K": [0.0027, 0.027, 0.26, 2.4]}}, "fermi_level_below_the_valence_band_top_eV": {"300 K": [-0.16, -0.1, -0.04, 0.03], "600 K": [-0.39, -0.27, -0.15, -0.02], "900 K": [-0.63, -0.45, -0.27, -0.09]}, "conductivity_mass_in_electron_masses": {"300 K": [6.0, 6.0, 6.1, 6.7], "600 K": [9.0, 9.0, 9.0, 9.6], "900 K": [12, 12, 12, 12]}, "seebeck_mass_in_electron_masses": {"300 K": [8.1, 8.1, 8.1, 7.7], "600 K": [6.2, 6.2, 6.2, 5.8], "900 K": [5.3, 5.3, 5.3, 5.1]}, "highest_power_factor_over_relaxation_time_1e10_W_per_m_K2_s": {"300 K": 13, "600 K": 14, "900 K": 15}, "doping_at_that_power_factor_per_cm3": {"300 K": 9e+20, "600 K": 1e+21, "900 K": 1e+21}, "seebeck_coefficient_at_that_power_factor_microvolt_per_K": {"300 K": 188, "600 K": 223, "900 K": 256}, "gap_of_these_bands_eV": 2.02}, "structure": {"cell": {"a": 9.945, "c": 9.373}, "sites": [["Y", "18f", 0.0376, 0.2511, 0.6417], ["U", "3a", 0, 0, 0], ["O", "18f", 0.03, 0.2205, 0.3978], ["O", "18f", 0.0358, 0.1958, 0.887]], "relaxed_in": "r²SCAN", "starting_structure": "a calculated one from the Materials Project"}, "ground_state": {"method": "r²SCAN", "program": "dft", "energy_above_hull_meV_per_atom": 0, "magnetic_order": "none"}, "notes_on_the_results": {"notes": ["The holes are so heavy that they may hop rather than move in bands, which the calculation assumes.", "The bands have a gap of 2.02 eV, against a gap of 2.17 eV without spin–orbit coupling. r²SCAN puts empty f bands too low and filled ones too high, so these results would be unreliable if the narrow f bands of U lay near a band edge, which this calculation doesn't tell.", "Within 0.3 eV of their top, the valence bands have maxima at Γ (one valley), at Γ (one valley, 0.10 eV lower), at a point near k = (0.35, −0.32, 0.17) (6 valleys, 0.21 eV lower) and at a point near k = (0, 0, 0.9) (2 valleys, 0.25 eV lower). Here k is in the reciprocal axes of the conventional cell. Valleys with a barrier of under 15 meV between them count as one.", "The highest power factor is sought among the dopings of 10¹⁷ to 10²¹ per cm³ that give the coefficient the carriers' own sign, and leave the Fermi level within 0.5 eV of the gap. At 600 and 900 K it is still rising at one of those limits."]}, "run_times": {"this_property": ["r²SCAN+SOC single point with band energies, 2 runs (19 atoms, 54 k-points): 32 s (bands at 32 k-points) and 37 s (bands at 57 k-points) on 16 vCPUs (Intel Xeon).", "BoltzTraP2, band interpolation and Boltzmann transport (19 atoms, 16 bands, 49 irreducible k-points): 2 s on 4 vCPUs (AMD EPYC).", "BoltzTraP2, band interpolation and search for valleys (19 atoms, 16 bands, 49 irreducible k-points): 1 s on 4 vCPUs (AMD EPYC).", "Together these used 19 vCPU-minutes."]}}